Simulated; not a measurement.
{"formula": "YNbGa", "space_group": "P4/nmm", "property": "plasma frequency and Fermi velocity", "method": {"name": "r²SCAN", "program": "The DFT code and BoltzTraP2 26.3.1", "known_error": "In our tests on 28 metals, its plasma frequencies missed the measured ones by 13% in the median and were mostly too high, most of all in the magnets Fe and FeSn, at 1.7 and 2.6 times the measured."}, "notes": ["BoltzTraP2 interpolated the bands from 369 irreducible k-points. The sums over the Fermi surface are at 300 K, without spin–orbit coupling. The plasma frequency is Drude's, unscreened. All electrons are taken to have one mean free path λ, which isn't calculated. Correlations that make electrons heavier are left out."], "values": {"plasma_frequency_eV": 3.71, "rms_fermi_velocity_1e5_m_per_s": 5.39, "resistivity_times_mean_free_path_1e-16_ohm_m2": 20.9, "lowest_plasma_frequency_eV": 1.51, "highest_plasma_frequency_eV": 4.41, "resistivity_times_mean_free_path_along_best_axis_1e-16_ohm_m2": 15.3, "resistivity_times_mean_free_path_along_worst_axis_1e-16_ohm_m2": 77.4}, "structure": {"origin_choice": 2, "cell": {"a": 4.045, "c": 8.015}, "sites": [["Y", "2c", 0.25, 0.25, 0.3394], ["Nb", "2a", 0.75, 0.25, 0], ["Ga", "2c", 0.25, 0.25, 0.7534]], "relaxed_in": "r²SCAN", "starting_structure": "a calculated one from the Alexandria database"}, "ground_state": {"method": "r²SCAN", "program": "dft", "energy_above_hull_meV_per_atom": 33, "magnetic_order": "none"}, "notes_on_the_results": {"notes": ["The plasma frequency is 4.41 eV in the ab plane and 1.51 along c, with a root mean square of 3.71. On their own k-mesh, these sums have 0.40 states per eV and atom at the Fermi level.", "The resistivity times λ is 15.3 × 10⁻¹⁶ Ω m² in the ab plane and 77.4 along c, with a harmonic mean of 20.9."]}, "run_times": {"this_property": ["r²SCAN single point with band energies, 2 runs (6 atoms, 384 k-points): 10 s (bands at 160 k-points) and 14 s (bands at 65 k-points) on 4 vCPUs (AMD EPYC).", "r²SCAN single point with band energies, 3 runs (6 atoms, 384 k-points): from 5 s (bands at 320 k-points) to 9 s (bands at 369 k-points) on 16 vCPUs (AMD EPYC), summing to 22 s.", "BoltzTraP2, band interpolation and Boltzmann transport, 3 runs (6 atoms, 6 bands): from 4 s (65 irreducible k-points) to 5 s (369 irreducible k-points) on 4 vCPUs (AMD EPYC), summing to 13 s.", "Together these used 8.3 vCPU-minutes."]}}